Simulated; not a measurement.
{"subject": "A step of wet etching: the Si–H bond of SiH(SiH₃)₂–H, attacked in water by H₂O₂, as an oxidant, with 6 further water molecules", "context": "The cluster is a free molecule that stands for one site of silicon, with no lattice to hold it. The etchant is met in peroxide baths. Clusters and etchants are crossed systematically, so this needn't be a workable etch, and one step's rate isn't a film's etch rate.", "cluster_smiles": "[SiH3][SiH:1]([SiH3])[H:2]", "etchant_smiles": "[OH:3][OH:4]", "numbered_atoms": "1 is the centre, 2 leaves it, and 3 or an atom like it attacks, and parts from 4. Protons on N, O, S and halogens are free to move, so the names are of the starting forms.", "total_charge": 0, "method": {"search": "A learned potential (OrbMol-v2), with a correction for the solvent that we fitted to DFT, searched at random for the complexes, intermediates and saddles, with protons passing directly or by way of the other molecules. It kept only paths on which the named etchant breaks the named bond, though a water may bind the centre too, and which leave the cluster's other bonds whole. So an attack by another of the molecules, on another bond or on a capping group may be faster. Most of that search ran on a quicker network that we taught to copy the potential, which then refined the lowest. A further search sought only a 1,2-shift, in which the oxidant's O binds one end of the bond, and the other end moves on to it as the oxidant splits. All structures are closed shells, so no path by way of radicals, or of the solid's own electrons and holes, was searched.", "structures_and_vibrations": "B3LYP-D4 in PySCF, in a C-PCM continuum of water with SMD's radii (but at least 2 Å for metals), then converged the lowest candidates, followed each saddle downhill to both its ends by relaxations in short steps, and gave the vibrations, by differences of its forces. Its basis is def2-SVP on H to F, and def2-TZVP on heavier atoms without the main groups' f functions, with diffuse functions on N, chalcogens and halogens. Every structure, vibration and energy here is from DFT or beyond. ", "energies": "Final energies are single points by PySCF, in the def2-TZVPD basis with density fitting, in SMD's continuum of water at 25 °C, with SMD18's radii for Br and I and at least 2 Å for each metal. Elements past Kr have def2's scalar-relativistic core potentials, and there is no other relativity, no spin–orbit coupling and no counterpoise correction. The second continuum is C-PCM, with 1.2 times the van der Waals radii (1.32 Å for H, and at least 2.4 Å for metals) and no surface tensions. The values in a vacuum are on the same structures. There most ions with two or more negative charges don't bind their last electrons, which only the basis holds in. CCSD(T) is a composite estimate of its basis limit in a vacuum, with ωB97M-V's solvation energy added: Hartree–Fock in quadruple zeta, MP2's correlation extrapolated from triple and quadruple zeta (both by PySCF), and Psi4's DLPNO-CCSD(T) less its local MP2 in triple zeta, with its normal cut-offs, but for a tight one on pairs and looser ones on triples. The bases are jun-cc-pV(n+d)Z for H, B to F and Al to Cl, cc-pwCVnZ for the d block, and aug-cc-pwCVnZ less its highest diffuse shell for the heavier p block, with core potentials from Cu on. The d block's outer cores and the heavier p block's d shells are correlated, and other cores are frozen. On 14 small reactions of ours, the local approximation was 0.014 eV (0.6% of their mean size) from canonical CCSD(T) on average, and at most 0.04 eV (3%), and bound every complex a little too weakly.", "charges_and_bond_orders": "Charges, Wiberg's bond orders (both in intrinsic atomic orbitals) and frontier levels are ωB97M-V's in SMD. Atoms are numbered by their lines in that point's own structure, and angles are in degrees.", "free_energies": "A free energy adds to each method's energy the zero-point and thermal terms of a rigid rotor and harmonic oscillator, with Grimme's free-rotor entropy for soft modes, at 1 mol/L. Each state is the lowest arrangement that was found for it, with no symmetry number or entropy of conformers, so values are for one bond. Changes of conformer and of hydrogen bonds, the moves of protons away from an intermediate's centre or within the reactants' and products' complexes, and a metal's uptake of water are all taken to be fast.", "barriers_and_rates": "The barrier is the largest rise in free energy along the path, from the separate reactants, their complex, or any intermediate that is reached before that rise's top. B3LYP-D4, with estimated thermal terms, judges which minima off the path are so reached. But where such a minimum seemed deep enough to raise the barrier, and its way in lay within about 30 kJ/mol of that top, ωB97M-V at 25 °C settles it for all methods. Every method's barrier is along the path that is lowest by ωB97M-V, which needn't be its own lowest. Rates are Eyring's, with no tunnelling or recrossing. The continuum is that of pure water at 25 °C at every temperature, which is a rough stand-in for a hot or concentrated bath, and its own entropy is counted in the energy. Bringing molecules together costs a gas's entropy here, so a barrier from the separate reactants probably grows too fast with temperature, by roughly 15 kJ/mol in 100 K, and these rates give no reliable activation energy."}, "known_errors": "These calculations missed their check against measurements, in every method. On 31 measured rates of molecules in water, ωB97M-V's barriers are 13 kJ/mol (17%) off on average, which is over a hundredfold in rate. It orders 49 of 53 clearly different pairs of molecules' rates rightly, but its differences are about as far off as the measured ones are large. Against 19 etch rates of Si, Ge and their compounds, each taken as one site's barrier, it's 27 kJ/mol (30%) off, and orders only 16 of 21 clear pairs rightly, so it doesn't predict selectivities. Its 22 activation energies are 30 kJ/mol (51%) too low on average. No molecule tested an oxidation, fluoride's attack on Si, or any bond of Si or Ge but Si–O, and nothing tested HfO₂, ZrO₂, a low-k film or any III–V compound but AlN. For Si–Si and Si–H bonds, ωB97M-V's barriers are 4 kJ/mol (5%) off on average against five etch rates of silicon, in baths with no oxidant. In our oxidations by peroxides, ωB97M-V is on average 14 kJ/mol (about 12% of the barrier) above CCSD(T) at 100 highest saddles whose O–O is over 1.7 Å, by up to 49, but on average level with it at 292 shorter ones. So a barrier with a long O–O is probably too high, and its choice between two mechanisms with unlike O–O lengths is unreliable. The products' complex is the lowest oxidised form that was found, which may lie further steps beyond the last saddle. In our own tests, three new searches in place of the one, with an earlier and less thorough way of following them up, moved 102 barriers by 4 kJ/mol (6%) on average, 13 of them by over 10, and by at most 26. Converging and vibrating the structures again in a triple-zeta basis on every atom moved 21 smaller cases' barriers by 1.2 kJ/mol (1.4%) on average, and by at most 4. The forces leave out the grid's response. Adding it, on a finer grid, moved 34 structures' free energies by 0.3 kJ/mol on average (0.4% of a typical barrier), and by at most 3.", "separate_reactants": {"about": "The zero of every level is the cluster alone at 1 mol/L, and the etchant together with its waters at 1 mol/L, each in the continuum.", "cluster": {"centre": "Si2", "centre's_charge": 0.2, "centre's_neighbours": [{"atoms": "Si2–H7", "group": "H, which leaves", "length_ang": 1.489, "bond_order": 0.96, "charge": -0.11}, {"atoms": "Si2–Si1", "group": "SiH₃", "length_ang": 2.347, "bond_order": 1.01, "charge": 0.4, "angle_from_the_leaving_atom": 110}, {"atoms": "Si2–Si3", "group": "SiH₃", "length_ang": 2.348, "bond_order": 1.01, "charge": 0.4, "angle_from_the_leaving_atom": 110}, {"atoms": "Si2–H8", "group": "H", "length_ang": 1.489, "bond_order": 0.96, "charge": -0.11, "angle_from_the_leaving_atom": 108}], "highest_filled_eV": -9.796, "lowest_empty_eV": 1.121}, "etchant_with_its_waters": {"molecules": "H₂O₂ + 6 H₂O", "highest_filled_eV": -10.468}}, "mechanism": "oxidation in several steps", "lowest_path_found": [{"point": "the reactants' complex", "molecules": "Si₃H₈ + H₂O₂ + 6 H₂O", "free_energy_at_25_C_kJ_per_mol": {"ωB97M-V": 29.8, "PBE0-D3(BJ)": 28.9, "r²SCAN-D4": 29.7, "LC-ωPBE-D3(BJ)": 28.9, "ωB97M-V in C-PCM": 36.8}, "energy_without_thermal_terms_by_ωB97M-V_kJ_per_mol": -18.6, "centre": "Si2", "centre's_charge": 0.19, "centre's_neighbours": [{"atoms": "Si2–H4", "group": "H, which leaves", "length_ang": 1.486, "bond_order": 0.96, "charge": -0.12}, {"atoms": "Si2–Si1", "group": "SiH₃", "length_ang": 2.348, "bond_order": 1.01, "charge": 0.4, "angle_from_the_leaving_atom": 110}, {"atoms": "Si2–Si3", "group": "SiH₃", "length_ang": 2.347, "bond_order": 1.01, "charge": 0.39, "angle_from_the_leaving_atom": 111}, {"atoms": "Si2–H16", "group": "H", "length_ang": 1.49, "bond_order": 0.96, "charge": -0.11, "angle_from_the_leaving_atom": 108}]}, {"point": "saddle 1", "what": "Between the two ends of its descents, Si2–O5 forms.", "unstable_mode_per_cm": "67i", "that_mode_mostly_changes": ["Si2–O5"], "free_energy_at_25_C_kJ_per_mol": {"ωB97M-V": 107.4, "PBE0-D3(BJ)": 104.0, "r²SCAN-D4": 92.8, "LC-ωPBE-D3(BJ)": 109.8, "ωB97M-V in C-PCM": 115.4}, "energy_without_thermal_terms_by_ωB97M-V_kJ_per_mol": 50.9, "centre": "Si2", "centre's_charge": 0.29, "centre's_neighbours": [{"atoms": "Si2–H4", "group": "H, which leaves", "length_ang": 1.535, "bond_order": 0.84, "charge": -0.23}, {"atoms": "Si2–Si1", "group": "SiH₃", "length_ang": 2.343, "bond_order": 0.99, "charge": 0.38, "angle_from_the_leaving_atom": 97}, {"atoms": "Si2–Si3", "group": "SiH₃", "length_ang": 2.35, "bond_order": 0.98, "charge": 0.38, "angle_from_the_leaving_atom": 98}, {"atoms": "Si2–O5", "group": "O(O)", "length_ang": 2.22, "bond_order": 0.19, "charge": -0.52, "hydrogen_bonds_accepted": 2, "angle_from_the_leaving_atom": 174}, {"atoms": "Si2–H16", "group": "H", "length_ang": 1.491, "bond_order": 0.93, "charge": -0.14, "angle_from_the_leaving_atom": 98}]}, {"point": "intermediate 1", "what": "an adduct", "molecules": "Si₃H₉O₂⁻ + H₃O⁺ + 5 H₂O", "free_energy_at_25_C_kJ_per_mol": {"ωB97M-V": 95.6, "PBE0-D3(BJ)": 91.3, "r²SCAN-D4": 82.8, "LC-ωPBE-D3(BJ)": 98.4, "ωB97M-V in C-PCM": 101.1}, "energy_without_thermal_terms_by_ωB97M-V_kJ_per_mol": 46.9, "centre": "Si2", "centre's_charge": 0.33, "centre's_neighbours": [{"atoms": "Si2–H4", "group": "H, which leaves", "length_ang": 1.554, "bond_order": 0.79, "charge": -0.25}, {"atoms": "Si2–Si1", "group": "SiH₃", "length_ang": 2.346, "bond_order": 0.98, "charge": 0.37, "angle_from_the_leaving_atom": 93}, {"atoms": "Si2–Si3", "group": "SiH₃", "length_ang": 2.345, "bond_order": 0.98, "charge": 0.36, "angle_from_the_leaving_atom": 92}, {"atoms": "Si2–O5", "group": "O(O)", "length_ang": 2.076, "bond_order": 0.25, "charge": -0.52, "hydrogen_bonds_accepted": 2, "angle_from_the_leaving_atom": 174}, {"atoms": "Si2–H16", "group": "H", "length_ang": 1.494, "bond_order": 0.91, "charge": -0.15, "angle_from_the_leaving_atom": 96}], "imaginary_modes_counted_as_real_per_cm": ["21i"]}, {"point": "saddle 2", "what": "Between the two ends of its descents, H4–O6 forms, Si2–H4 breaks, O5–O6 breaks and H20 moves from O11 to O5.", "unstable_mode_per_cm": "566i", "that_mode_mostly_changes": ["H4–O6", "O5–O6"], "free_energy_at_25_C_kJ_per_mol": {"ωB97M-V": 145.4, "PBE0-D3(BJ)": 132.2, "r²SCAN-D4": 99.8, "LC-ωPBE-D3(BJ)": 168.7, "ωB97M-V in C-PCM": 151.1}, "energy_without_thermal_terms_by_ωB97M-V_kJ_per_mol": 94.9, "centre": "Si2", "centre's_charge": 0.48, "centre's_neighbours": [{"atoms": "Si2–H4", "group": "H, which leaves", "length_ang": 1.552, "bond_order": 0.69, "charge": -0.12}, {"atoms": "Si2–Si1", "group": "SiH₃", "length_ang": 2.349, "bond_order": 0.97, "charge": 0.34, "angle_from_the_leaving_atom": 119}, {"atoms": "Si2–Si3", "group": "SiH₃", "length_ang": 2.415, "bond_order": 0.87, "charge": 0.28, "angle_from_the_leaving_atom": 91}, {"atoms": "Si2–O6", "group": "O(O)", "length_ang": 1.868, "bond_order": 0.39, "charge": -0.51, "hydrogen_bonds_accepted": 2, "angle_from_the_leaving_atom": 63}, {"atoms": "Si2–H16", "group": "H", "length_ang": 1.493, "bond_order": 0.91, "charge": -0.16, "angle_from_the_leaving_atom": 124}], "other_changing_bonds": [{"atoms": "H4–O6", "length_ang": 1.809, "bond_order": 0.16}, {"atoms": "O5–O6", "length_ang": 1.653, "bond_order": 0.74}, {"atoms": "O5–H20", "length_ang": 1.042, "bond_order": 0.63}, {"atoms": "O11–H20", "length_ang": 1.508, "bond_order": 0.21}]}, {"point": "the products' complex", "molecules": "Si₃H₈O + 7 H₂O", "free_energy_at_25_C_kJ_per_mol": {"ωB97M-V": -380.9, "PBE0-D3(BJ)": -378.1, "r²SCAN-D4": -380.9, "LC-ωPBE-D3(BJ)": -378.7, "ωB97M-V in C-PCM": -380.0}, "energy_without_thermal_terms_by_ωB97M-V_kJ_per_mol": -441.6, "centre": "Si2", "centre's_charge": 0.68, "centre's_neighbours": [{"atoms": "Si2–H4", "group": "H(O), which leaves", "length_ang": 3.087, "bond_order": 0, "charge": 0.38}, {"atoms": "Si2–Si1", "group": "SiH₃", "length_ang": 2.354, "bond_order": 0.96, "charge": 0.35}, {"atoms": "Si2–Si3", "group": "SiH₃", "length_ang": 2.354, "bond_order": 0.96, "charge": 0.36}, {"atoms": "Si2–O5", "group": "OH", "length_ang": 1.672, "bond_order": 0.73, "charge": -0.87, "hydrogen_bonds_accepted": 1}, {"atoms": "Si2–H16", "group": "H", "length_ang": 1.487, "bond_order": 0.93, "charge": -0.14}]}], "barrier": {"at_25_C_kJ_per_mol": {"ωB97M-V": 145.4, "PBE0-D3(BJ)": 132.2, "r²SCAN-D4": 99.8, "LC-ωPBE-D3(BJ)": 168.7, "ωB97M-V in C-PCM": 151.1}, "range_over_the_methods_kJ_per_mol": 68.9, "that_range_as_percent_of_ωB97M-V's_barrier": 47, "by_ωB97M-V_it_runs": "from the separate reactants to saddle 2", "its_parts_by_ωB97M-V_kJ_per_mol": {"energy_in_a_vacuum": 87.0, "the_continuum": 7.9, "zero_point_energy": -0.9, "thermal_enthalpy": -0.2, "minus_T_times_entropy": 51.7}, "the_same_rise_by_the_structures'_B3LYP-D4_kJ_per_mol": 139.0}, "rates": [{"celsius": 25, "barrier_by_ωB97M-V_kJ_per_mol": 145.4, "log10_of_the_rate_per_second_with_1_mol_per_L_of_etchant": {"ωB97M-V": -12.7, "PBE0-D3(BJ)": -10.4, "r²SCAN-D4": -4.7, "LC-ωPBE-D3(BJ)": -16.8, "ωB97M-V in C-PCM": -13.7}, "log10_of_the_dilute_rate_constant_from_the_separate_reactants_by_ωB97M-V_L_per_mol_s": -12.7}, {"celsius": 80, "barrier_by_ωB97M-V_kJ_per_mol": 155.3, "log10_of_the_rate_per_second_with_1_mol_per_L_of_etchant": {"ωB97M-V": -10.1, "PBE0-D3(BJ)": -8.1, "r²SCAN-D4": -3.4, "LC-ωPBE-D3(BJ)": -13.5, "ωB97M-V in C-PCM": -10.9}}], "another_path": {"mechanism": "oxidation in one step", "points": ["the reactants' complex", {"point": "saddle 3", "what": "Between the two ends of its descents, Si2–O6 forms, H4–O6 forms, Si2–H4 breaks and O5–O6 breaks.", "unstable_mode_per_cm": "578i", "that_mode_mostly_changes": ["H4–O6", "O5–O6"], "free_energy_at_25_C_kJ_per_mol": {"ωB97M-V": 145.6, "PBE0-D3(BJ)": 131.5, "r²SCAN-D4": 99.4, "LC-ωPBE-D3(BJ)": 167.4, "ωB97M-V in C-PCM": 150.3}, "energy_without_thermal_terms_by_ωB97M-V_kJ_per_mol": 99.7, "centre": "Si2", "centre's_charge": 0.48, "centre's_neighbours": [{"atoms": "Si2–H4", "group": "H, which leaves", "length_ang": 1.555, "bond_order": 0.69, "charge": -0.12}, {"atoms": "Si2–Si1", "group": "SiH₃", "length_ang": 2.415, "bond_order": 0.87, "charge": 0.28, "angle_from_the_leaving_atom": 91}, {"atoms": "Si2–Si3", "group": "SiH₃", "length_ang": 2.349, "bond_order": 0.97, "charge": 0.33, "angle_from_the_leaving_atom": 119}, {"atoms": "Si2–O6", "group": "O(O)", "length_ang": 1.859, "bond_order": 0.4, "charge": -0.52, "hydrogen_bonds_accepted": 2, "angle_from_the_leaving_atom": 63}, {"atoms": "Si2–H16", "group": "H", "length_ang": 1.493, "bond_order": 0.9, "charge": -0.16, "angle_from_the_leaving_atom": 124}], "other_changing_bonds": [{"atoms": "H4–O6", "length_ang": 1.799, "bond_order": 0.17}, {"atoms": "O5–O6", "length_ang": 1.657, "bond_order": 0.74}]}, "the products' complex"], "barrier_at_25_C_kJ_per_mol": {"ωB97M-V": 145.6, "PBE0-D3(BJ)": 131.5, "r²SCAN-D4": 99.4, "LC-ωPBE-D3(BJ)": 167.4, "ωB97M-V in C-PCM": 150.3}}, "rival_saddles": [{"between_the_same_states_as": "saddle 3", "point": "saddle 4", "what": "Between the two ends of its descents, Si2–O5 forms, H4–O5 forms, Si2–H4 breaks, O5–O6 breaks, H21 moves from O9 to O6 and H26 moves from O11 to O9.", "unstable_mode_per_cm": "635i", "that_mode_mostly_changes": ["H4–O5", "O5–O6"], "free_energy_at_25_C_kJ_per_mol": {"ωB97M-V": 156.7, "PBE0-D3(BJ)": 132.8, "r²SCAN-D4": 96.8, "LC-ωPBE-D3(BJ)": 174.4, "ωB97M-V in C-PCM": 165.8}, "energy_without_thermal_terms_by_ωB97M-V_kJ_per_mol": 109.7, "centre": "Si2", "centre's_charge": 0.49, "centre's_neighbours": [{"atoms": "Si2–H4", "group": "H, which leaves", "length_ang": 1.613, "bond_order": 0.53, "charge": -0.16}, {"atoms": "Si2–Si1", "group": "SiH₃", "length_ang": 2.35, "bond_order": 0.96, "charge": 0.34, "angle_from_the_leaving_atom": 98}, {"atoms": "Si2–Si3", "group": "SiH₃", "length_ang": 2.369, "bond_order": 0.93, "charge": 0.34, "angle_from_the_leaving_atom": 91}, {"atoms": "Si2–O5", "group": "O(O)", "length_ang": 1.771, "bond_order": 0.52, "charge": -0.54, "hydrogen_bonds_accepted": 2, "angle_from_the_leaving_atom": 62}, {"atoms": "Si2–H16", "group": "H", "length_ang": 1.518, "bond_order": 0.81, "charge": -0.22, "angle_from_the_leaving_atom": 153}], "other_changing_bonds": [{"atoms": "H4–O5", "length_ang": 1.741, "bond_order": 0.21}, {"atoms": "O5–O6", "length_ang": 1.687, "bond_order": 0.72}, {"atoms": "O9–H26", "length_ang": 1.501, "bond_order": 0.21}, {"atoms": "O11–H26", "length_ang": 1.042, "bond_order": 0.62}]}], "net_reaction": {"about": "That bond's reaction with the neutral reagent, between separate molecules in the continuum with no explicit water, each at 1 mol/L but for water, which is pure. The path's own products may differ from these, as by taking up water. Against eight measured equilibria, ωB97M-V's net reactions are 28 kJ/mol (109%) too favourable for the four in which HF replaces a borate's OH, and 6 (47%) off on average for the rest.", "smiles": "OO + [SiH3][SiH2][SiH3] >> O + O[SiH]([SiH3])[SiH3]", "free_energy_at_25_C_kJ_per_mol": {"ωB97M-V": -398.8, "PBE0-D3(BJ)": -393.0, "r²SCAN-D4": -395.1, "LC-ωPBE-D3(BJ)": -399.4, "CCSD(T)": -409.6, "ωB97M-V in C-PCM": -396.2}, "energy_without_thermal_terms_by_ωB97M-V_kJ_per_mol": -415.7}, "other_saddles_or_held_points": {"about": "These are the structures' own B3LYP-D4 energies, with no thermal terms, above the reactants' complex. None is on the paths above.", "list": [{"between": ["the reactants' complex", "the products' complex"], "is_a_saddle": true, "energy_kJ_per_mol": 111.3, "changing_bonds_ang": ["Si–H 1.63", "Si–O 2.80", "H–O 1.29", "O–O 1.82", "O–H 1.02"]}, {"between": ["intermediate 1", "a side reaction's product"], "is_a_saddle": true, "energy_kJ_per_mol": 131.4, "changing_bonds_ang": ["Si–H 1.62", "O–O 1.77", "O–H 1.62", "O–H 1.05", "O–H 1.48"]}]}, "starts_in_the_search": 11286, "series": ["Si–H, with H or SiH₃ on the centre, in which what changes is the number of SiH₃ groups on the centre", "MH–H with two M′H₃ groups, in which what changes is the elements M and M′", "SiH(SiH₃)₂–H with each etchant"], "structures_ang": {"the separate cluster": ["Si 0.111 -1.782 0.814", "Si -0.860 0.305 0.353", "Si 0.521 1.559 -1.073", "H 0.327 -2.533 -0.451", "H 1.427 -1.596 1.481", "H -0.759 -2.597 1.703", "H -2.189 0.105 -0.289", "H -1.071 1.049 1.626", "H -0.070 2.893 -1.359", "H 0.709 0.839 -2.360", "H 1.854 1.757 -0.445"], "the reactants' complex": ["Si 1.312 3.176 2.066", "Si -0.431 2.924 0.514", "Si 0.342 3.115 -1.694", "H -1.105 1.616 0.720", "O -0.001 -3.676 -0.839", "O -0.156 -3.230 -2.201", "O 0.024 -0.741 2.302", "O -1.678 -2.423 0.919", "O -0.478 -0.558 -1.922", "O 2.451 -2.800 -0.332", "O 1.523 -0.286 0.012", "O -2.829 -0.440 -0.584", "H 0.814 2.982 3.455", "H 1.886 4.544 1.962", "H 2.397 2.193 1.815", "H -1.441 3.994 0.756", "H 0.768 4.518 -1.946", "H -0.730 2.772 -2.666", "H 1.505 2.225 -1.937", "H 0.948 -3.423 -0.621", "H -0.298 -2.247 -2.109", "H -0.491 0.039 2.557", "H -0.630 -1.351 1.886", "H -1.100 -2.907 0.277", "H -2.195 -3.102 1.379", "H 1.010 -0.374 0.850", "H -0.492 -0.076 -2.763", "H 2.194 -1.852 -0.164", "H 2.823 -3.118 0.505", "H -2.526 -1.154 0.029", "H 0.837 -0.291 -0.692", "H -2.886 0.355 -0.032", "H -1.365 -0.405 -1.501"], "saddle 1": ["Si 2.739 -1.025 1.993", "Si 0.628 -0.351 2.754", "Si -1.176 -1.849 2.595", "H 0.901 -0.500 4.257", "O 0.222 0.089 0.616", "O 0.117 -1.098 -0.213", "O -1.805 1.757 0.309", "O -2.262 -1.151 -1.533", "O 0.702 1.493 -2.828", "O -1.840 1.500 -2.335", "O 1.691 1.882 -0.547", "O 1.297 -0.993 -2.633", "H 3.383 -1.982 2.940", "H 2.747 -1.670 0.653", "H 3.651 0.154 1.908", "H 0.342 1.113 2.744", "H -0.739 -3.207 2.163", "H -2.243 -1.406 1.658", "H -1.825 -2.033 3.927", "H -0.807 -1.069 -0.575", "H 0.972 -1.073 -1.694", "H -2.601 1.377 0.710", "H 0.949 0.496 -2.878", "H -2.260 -0.259 -1.944", "H -3.048 -1.162 -0.965", "H 1.115 1.774 -1.907", "H -0.310 1.533 -2.702", "H -2.424 2.117 -2.802", "H -1.906 1.714 -1.359", "H 1.152 1.164 -0.061", "H 1.463 2.719 -0.114", "H 2.256 -1.129 -2.594", "H -1.081 1.074 0.458"], "intermediate 1": ["Si 2.523 -1.755 1.876", "Si 0.436 -0.856 2.454", "Si -1.440 -2.261 2.541", "H 0.705 -1.010 3.976", "O 0.042 -0.456 0.455", "O 0.101 -1.630 -0.392", "O -2.044 1.043 -0.161", "O -0.625 3.342 0.431", "O 0.785 1.340 -2.885", "O -1.780 1.564 -2.805", "O 1.391 1.666 -0.470", "O 1.092 -1.215 -2.899", "H 2.601 -3.187 2.292", "H 2.901 -1.695 0.437", "H 3.603 -1.052 2.632", "H 0.243 0.626 2.479", "H -1.083 -3.584 3.131", "H -2.110 -2.534 1.235", "H -2.482 -1.671 3.432", "H -0.826 -1.930 -0.425", "H 0.768 -1.397 -1.981", "H -2.856 0.705 0.245", "H 0.942 0.332 -2.983", "H -0.868 4.039 -0.198", "H -1.268 2.613 0.266", "H 1.073 1.542 -1.891", "H -0.233 1.468 -2.905", "H -2.100 2.464 -2.972", "H -1.974 1.383 -1.847", "H 0.985 0.822 -0.122", "H 0.782 2.368 -0.134", "H 2.022 -1.491 -2.906", "H -1.309 0.407 0.094"], "saddle 2": ["Si -0.198 -2.172 -2.583", "Si -1.791 -1.185 -1.166", "Si -3.420 -2.968 -1.162", "H -1.624 -1.306 0.372", "O 0.088 1.219 -1.235", "O -0.651 0.043 -0.339", "O -0.165 3.249 0.373", "O 2.561 2.742 1.107", "O -0.941 1.407 2.163", "O 1.692 0.788 2.908", "O 2.562 0.782 -0.817", "O 1.566 -1.113 0.941", "H -0.843 -2.738 -3.801", "H 0.469 -3.302 -1.876", "H 0.874 -1.238 -3.030", "H -2.628 -0.144 -1.833", "H -2.857 -4.262 -0.664", "H -3.992 -3.263 -2.513", "H -4.591 -2.676 -0.278", "H 1.100 1.007 -1.112", "H -0.077 2.049 -0.668", "H -0.768 3.984 0.183", "H -0.551 2.746 1.140", "H 1.693 3.115 0.853", "H 2.344 2.127 1.843", "H -0.970 0.813 1.383", "H -0.069 1.209 2.573", "H 2.025 0.516 3.776", "H 1.734 -0.013 2.331", "H 2.493 -0.024 -0.261", "H 2.701 1.512 -0.158", "H 0.716 -0.829 0.530", "H 1.520 -2.077 1.018"], "the products' complex": ["Si -0.541 2.587 -2.958", "Si -1.748 1.645 -1.170", "Si -3.597 0.411 -1.947", "H 0.882 1.276 0.403", "O -0.744 0.674 -0.251", "O 1.789 1.401 0.757", "O -1.134 -0.544 2.180", "O 0.304 -1.503 -1.245", "O -0.078 -2.933 1.098", "O 1.384 -0.034 3.133", "O 2.532 -2.232 1.822", "O 2.879 -0.729 -0.540", "H -0.035 1.513 -3.854", "H 0.625 3.367 -2.460", "H -1.414 3.492 -3.753", "H -2.213 2.722 -0.257", "H -4.513 1.291 -2.722", "H -3.140 -0.691 -2.835", "H -4.354 -0.184 -0.813", "H -0.361 -0.158 -0.685", "H 1.739 1.013 1.658", "H -1.984 -0.355 2.605", "H -1.122 -0.023 1.341", "H 0.128 -2.111 -0.485", "H 1.261 -1.292 -1.159", "H 0.857 -2.799 1.385", "H -0.560 -2.205 1.545", "H 1.448 0.279 4.048", "H 0.423 -0.189 2.959", "H 2.230 -1.491 2.392", "H 2.786 -1.791 0.983", "H 3.676 -0.531 -1.054", "H 2.594 0.126 -0.121"], "saddle 3": ["Si -3.432 -2.966 -1.235", "Si -1.839 -1.151 -1.201", "Si -0.253 -2.049 -2.685", "H -1.639 -1.336 0.330", "O -0.020 1.289 -1.200", "O -0.717 0.056 -0.340", "O -0.615 3.290 0.324", "O 2.872 2.631 1.309", "O -0.949 1.360 2.188", "O 1.682 0.716 2.890", "O 2.464 0.919 -0.782", "O 1.538 -1.113 0.861", "H -4.024 -3.221 -2.586", "H -4.592 -2.732 -0.319", "H -2.834 -4.266 -0.797", "H -2.709 -0.103 -1.813", "H 0.797 -1.081 -3.105", "H -0.908 -2.573 -3.917", "H 0.442 -3.199 -2.038", "H 0.998 1.140 -1.041", "H -0.284 2.106 -0.641", "H -1.459 3.717 0.111", "H -0.790 2.742 1.135", "H 3.797 2.783 1.554", "H 2.524 2.003 1.987", "H -0.062 1.180 2.572", "H -0.983 0.776 1.401", "H 1.984 0.401 3.756", "H 1.708 -0.065 2.285", "H 2.422 0.071 -0.291", "H 2.695 1.586 -0.085", "H 0.678 -0.830 0.471", "H 1.509 -2.081 0.904"], "saddle 4": ["Si 3.105 0.803 -0.837", "Si 1.625 1.189 0.947", "Si 2.495 3.049 2.125", "H 0.577 2.141 0.173", "O -0.024 0.593 0.695", "O -0.410 -0.958 1.236", "O -0.778 0.315 -1.946", "O -1.447 -3.565 -1.753", "O -3.076 -0.847 0.833", "O -2.512 1.870 1.038", "O -2.717 -1.340 -1.630", "O 0.768 -2.657 -0.508", "H 4.467 0.413 -0.369", "H 2.619 -0.306 -1.713", "H 3.257 2.002 -1.709", "H 1.973 0.092 1.937", "H 3.801 2.766 2.796", "H 1.563 3.503 3.202", "H 2.703 4.227 1.232", "H -0.028 -0.925 2.131", "H -2.129 -0.983 1.103", "H -0.470 0.436 -1.014", "H -0.032 -0.100 -2.407", "H -1.820 -4.282 -1.217", "H -0.601 -3.300 -1.298", "H -2.943 -1.162 -0.628", "H -3.156 0.133 0.884", "H -1.591 1.548 0.918", "H -2.682 2.426 0.262", "H -2.280 -2.270 -1.677", "H -1.957 -0.678 -1.834", "H 0.397 -2.008 0.146", "H 1.303 -2.124 -1.116"]}, "run_times": ["search by a learned potential (OrbMol-v2) plus a model of solvation, 2 runs (33 atoms): 473 to 755 s each on 32 vCPUs (AMD EPYC, Intel Xeon).", "convergence of saddles, with the descents to their ends, by B3LYP-D4 in C-PCM water, in PySCF, 8 runs (33 atoms): 120 to 1,821 s each on 16 vCPUs (AMD EPYC, Intel Xeon).", "relaxation of the lowest candidates by B3LYP-D4 in C-PCM water, in PySCF, 4 runs (33 atoms): 114 to 557 s each on 16 vCPUs (AMD EPYC, Intel Xeon).", "vibrations by B3LYP-D4 in C-PCM water, in PySCF, 8 runs (33 atoms): 591 to 1,270 s each on 32 vCPUs (AMD EPYC, Intel Xeon).", "def2-TZVPD single points in PySCF, in four functionals in SMD water, and in ωB97M-V also in C-PCM and a vacuum, 9 runs (33 atoms): 637 to 1,079 s each on 8 vCPUs (AMD EPYC, Intel Xeon).", "search by a learned potential (OrbMol-v2) plus a model of solvation, 4 runs (11 to 22 atoms): 17 to 848 s each on 16 vCPUs (AMD EPYC).", "relaxation of the lowest candidates by B3LYP-D4 in C-PCM water, in PySCF, 4 runs (3 to 12 atoms): 17 to 125 s each on 4 vCPUs (AMD EPYC).", "vibrations by B3LYP-D4 in C-PCM water, in PySCF, 4 runs (3 to 12 atoms): 7 to 205 s each on 4 vCPUs (AMD EPYC).", "relaxation of the lowest candidates by B3LYP-D4 in C-PCM water, in PySCF (22 atoms): 221 s on 8 vCPUs (AMD EPYC).", "vibrations by B3LYP-D4 in C-PCM water, in PySCF (22 atoms): 332 s on 16 vCPUs (AMD EPYC).", "search by a learned potential (OrbMol-v2) plus a model of solvation, 2 runs (3 to 4 atoms): 10 to 60 s each on 4 vCPUs (AMD EPYC).", "def2-TZVPD single points in PySCF, in four functionals in SMD water, and in ωB97M-V also in C-PCM and a vacuum, 5 runs (3 to 22 atoms): 18 to 386 s each on 4 vCPUs (AMD EPYC, Intel Xeon)."]}